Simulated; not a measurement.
{"material": "amorphous Mg₀.₈Ba₀.₂O₁ on monolayer WS₂", "family": "amorphous insulators on monolayer channels", "design": {"channel": "WS2", "host": "Mg", "guest": "Ba", "share": 0.2, "nitrogen": 0}, "what": "one cell of amorphous Mg₀.₈Ba₀.₂O₁", "formula": "Ba12Mg48O60", "method": "Quenched from the melt with the learned potential PET-MAD, which also gave the vibrations, and relaxed with its cell in r²SCAN (our DFT code). The gap with vibrations is from one snapshot, so its difference from the gap at rest is noisy. A gap is at Γ. It passes over one filled level for every 20 anions, and up to as many empty ones that are spread over fewer than ten atoms. The optical permittivity is from r²SCAN in VASP.", "check_against_measurements": {"summary": "This method failed its check, against 20 barriers for holes by photoemission on MoS₂ and WS₂ of one or more layers. A change of insulator was 1.31 eV off (root mean square), where 0.5 was allowed and predicting no change gives 1.28. The values were 1.0 eV off, and the worst, one each of TiO₂ and ZnO, 2.5 eV. Three changes of channel on silica were 0.95 eV off, against 0.57. Six conduction edges by internal photoemission were from 0.4 eV too low to 1.4 eV too high. These figures are from before hydrogen was tethered to the anions in the melt. The channel's gap, which the barrier for electrons subtracts, is unchecked, as are the density, the permittivity and the bonds.", "properties": {}}, "caveats": ["By our own rule, a cell is partly crystallised if its cations' strongest Bragg peak is over half a perfect crystal's. Glassy ones have 0.15 to 0.4 of it, and some lie between.", "The hybrid's gaps of these glasses can miss those of real films by about 2 eV either way. Silica's is 9.9 eV against a measured 8.9 (Afanas'ev and Stesmans, 2000)."], "quench_ps": 13.8, "partly_crystallised": false, "density_g_cm3": 3.614, "optical_permittivity_zz": 3.056, "gap_ev": {"r2scan": 3.244, "hse06": 4.17, "dielectric_dependent_pbe0": 5.586, "dielectric_dependent_pbe0_with_vibrations": 5.312}, "cations": {"Ba": {"anions_around": 5.917, "median_bond_angstrom": 2.715}, "Mg": {"anions_around": 4.125, "median_bond_angstrom": 1.99}}, "largest_force_left_ev_angstrom": 0.052, "structure_from_learned_potential": {"lattice_angstrom": [[12.016, 0.0, 0.0], [0.0, 12.016, 0.0], [0.0, 0.0, 12.016]], "sites_fractional": [["O", 0.9299, 0.1348, 0.4012], ["O", 0.0441, 0.6309, 0.1462], ["O", 0.2302, 0.7756, 0.2651], ["O", 0.8289, 0.9095, 0.5785], ["O", 0.562, 0.432, 0.5774], ["O", 0.5008, 0.8155, 0.9638], ["O", 0.3278, 0.5295, 0.1544], ["Mg", 0.2088, 0.3024, 0.8766], ["Mg", 0.4883, 0.5208, 0.2018], ["Mg", 0.2142, 0.0515, 0.0348], ["O", 0.03, 0.4528, 0.5342], ["O", 0.7307, 0.2838, 0.2431], ["O", 0.1842, 0.9554, 0.899], ["O", 0.7829, 0.1311, 0.734], ["Mg", 0.3135, 0.7328, 0.6039], ["O", 0.474, 0.5969, 0.8822], ["Mg", 0.2, 0.9299, 0.2259], ["Mg", 0.5012, 0.9663, 0.4187], ["Mg", 0.9423, 0.747, 0.1936], ["Mg", 0.0292, 0.9997, 0.8599], ["O", 0.7949, 0.4785, 0.4094], ["Mg", 0.2776, 0.8315, 0.4094], ["Mg", 0.8732, 0.003, 0.6986], ["Ba", 0.8445, 0.3474, 0.8587], ["Mg", 0.1585, 0.5392, 0.4949], ["Mg", 0.6706, 0.119, 0.6111], ["Mg", 0.4049, 0.1536, 0.6748], ["Mg", 0.8884, 0.7923, 0.9331], ["O", 0.4528, 0.0191, 0.7894], ["Ba", 0.0667, 0.5363, 0.9604], ["Ba", 0.4129, 0.4393, 0.7559], ["Mg", 0.6748, 0.8512, 0.5918], ["Mg", 0.8045, 0.0747, 0.8983], ["O", 0.7499, 0.7009, 0.9642], ["Mg", 0.395, 0.2441, 0.3501], ["Mg", 0.4474, 0.5243, 0.5049], ["Ba", 0.9838, 0.7511, 0.6525], ["O", 0.798, 0.0427, 0.2075], ["O", 0.6521, 0.7443, 0.4651], ["O", 0.5288, 0.3351, 0.35], ["Mg", 0.6908, 0.3617, 0.3851], ["O", 0.6675, 0.0054, 0.9601], ["Ba", 0.1094, 0.1988, 0.2818], ["O", 0.9581, 0.0968, 0.9699], ["O", 0.5304, 0.8809, 0.2839], ["Ba", 0.9658, 0.4737, 0.2748], ["Mg", 0.6519, 0.3465, 0.6896], ["O", 0.2833, 0.4333, 0.94], ["O", 0.9798, 0.3039, 0.141], ["Mg", 0.1705, 0.1269, 0.6683], ["Mg", 0.3654, 0.8253, 0.0485], ["O", 0.0983, 0.0301, 0.1533], ["Ba", 0.0347, 0.9804, 0.4801], ["Ba", 0.6781, 0.8514, 0.1155], ["O", 0.383, 0.2231, 0.5171], ["O", 0.7491, 0.2135, 0.9962], ["O", 0.6998, 0.2192, 0.4786], ["Mg", 0.7542, 0.6, 0.1028], ["Mg", 0.2973, 0.4789, 0.3195], ["O", 0.3007, 0.0254, 0.6328], ["Mg", 0.8761, 0.4949, 0.5511], ["Mg", 0.5124, 0.7411, 0.3819], ["Mg", 0.4501, 0.018, 0.2076], ["O", 0.9816, 0.8053, 0.3448], ["O", 0.411, 0.082, 0.3517], ["O", 0.8365, 0.6484, 0.5671], ["Mg", 0.7644, 0.6373, 0.4072], ["Mg", 0.587, 0.6782, 0.9613], ["Ba", 0.6627, 0.6009, 0.6777], ["Mg", 0.5712, 0.2767, 0.2016], ["O", 0.289, 0.3228, 0.2598], ["O", 0.1816, 0.7182, 0.5091], ["O", 0.1547, 0.184, 0.5162], ["Mg", 0.9411, 0.0081, 0.113], ["Mg", 0.3559, 0.5686, 0.9938], ["O", 0.5894, 0.5904, 0.0966], ["O", 0.2985, 0.7966, 0.7568], ["Ba", 0.5384, 0.1907, 0.9204], ["O", 0.3253, 0.9627, 0.1182], ["Mg", 0.2999, 0.9579, 0.7858], ["O", 0.4257, 0.6241, 0.641], ["O", 0.6135, 0.3923, 0.8428], ["Mg", 0.5689, 0.9218, 0.8608], ["Mg", 0.2922, 0.0831, 0.473], ["O", 0.4547, 0.588, 0.3529], ["O", 0.0518, 0.3331, 0.8846], ["Mg", 0.6151, 0.4454, 1.0], ["O", 0.2967, 0.4544, 0.4981], ["Mg", 0.6957, 0.1025, 0.0989], ["O", 0.2187, 0.2136, 0.0163], ["O", 0.2115, 0.9745, 0.3822], ["Mg", 0.5364, 0.2802, 0.5138], ["O", 0.5447, 0.1288, 0.1414], ["Mg", 0.2084, 0.6464, 0.1686], ["Mg", 0.1087, 0.7108, 0.3559], ["O", 0.9002, 0.8546, 0.0838], ["O", 0.4971, 0.3731, 0.0927], ["O", 0.4099, 0.837, 0.4989], ["O", 0.0328, 0.051, 0.6996], ["O", 0.8846, 0.9224, 0.8346], ["O", 0.7985, 0.4106, 0.6647], ["Mg", 0.2517, 0.3103, 0.5567], ["Mg", 0.1801, 0.785, 0.8865], ["Mg", 0.443, 0.7209, 0.7839], ["Ba", 0.7925, 0.8929, 0.3673], ["O", 0.2605, 0.7059, 0.0086], ["Ba", 0.9361, 0.2517, 0.5765], ["O", 0.0308, 0.7245, 0.8615], ["O", 0.1555, 0.5576, 0.333], ["Mg", 0.7904, 0.1613, 0.3309], ["O", 0.5535, 0.2182, 0.6741], ["O", 0.5709, 0.8185, 0.7239], ["Mg", 0.3208, 0.357, 0.0966], ["Mg", 0.4638, 0.9255, 0.6413], ["Mg", 0.0454, 0.2298, 0.0125], ["O", 0.2691, 0.2501, 0.7285], ["O", 0.7809, 0.453, 0.0458], ["Mg", 0.8191, 0.3096, 0.1117], ["O", 0.5881, 0.9886, 0.5531], ["O", 0.7988, 0.6759, 0.2435]]}, "structure_after_r2scan": {"lattice_angstrom": [[12.08, -0.11, 0.181], [-0.11, 12.242, -0.117], [0.181, -0.117, 11.732]], "sites_fractional": [["O", 0.9321, 0.1611, 0.3969], ["O", 0.0465, 0.6278, 0.1422], ["O", 0.2368, 0.7743, 0.26], ["O", 0.8262, 0.912, 0.5704], ["O", 0.5641, 0.4309, 0.5759], ["O", 0.5005, 0.8138, 0.9764], ["O", 0.333, 0.5297, 0.1538], ["Mg", 0.2086, 0.3001, 0.8785], ["Mg", 0.4907, 0.5215, 0.2017], ["Mg", 0.2047, 0.0481, 0.0377], ["O", 0.026, 0.4546, 0.5244], ["O", 0.7283, 0.2787, 0.2426], ["O", 0.1755, 0.9526, 0.8989], ["O", 0.7803, 0.1283, 0.7348], ["Mg", 0.3174, 0.728, 0.6051], ["O", 0.4772, 0.5982, 0.882], ["Mg", 0.1955, 0.9266, 0.231], ["Mg", 0.4996, 0.9658, 0.4165], ["Mg", 0.9491, 0.7456, 0.1907], ["Mg", 0.0257, 0.9957, 0.8563], ["O", 0.7913, 0.4811, 0.4054], ["Mg", 0.2804, 0.8294, 0.4115], ["Mg", 0.8699, 0.0027, 0.695], ["Ba", 0.8436, 0.3486, 0.8569], ["Mg", 0.1592, 0.5383, 0.4963], ["Mg", 0.6669, 0.1197, 0.6125], ["Mg", 0.4035, 0.1525, 0.6764], ["Mg", 0.89, 0.791, 0.9294], ["O", 0.4519, 0.0184, 0.795], ["Ba", 0.0667, 0.5353, 0.9516], ["Ba", 0.4181, 0.4348, 0.757], ["Mg", 0.672, 0.853, 0.5914], ["Mg", 0.804, 0.0751, 0.9008], ["O", 0.7499, 0.7002, 0.9583], ["Mg", 0.3967, 0.2399, 0.3468], ["Mg", 0.4494, 0.5208, 0.5061], ["Ba", 0.9828, 0.7633, 0.6458], ["O", 0.7938, 0.0416, 0.2132], ["O", 0.6517, 0.7442, 0.4631], ["O", 0.5281, 0.3347, 0.3517], ["Mg", 0.6888, 0.3628, 0.3874], ["O", 0.6666, 0.0058, 0.9642], ["Ba", 0.1088, 0.2121, 0.2725], ["O", 0.9566, 0.0916, 0.9719], ["O", 0.5249, 0.8777, 0.278], ["Ba", 0.9668, 0.4758, 0.2747], ["Mg", 0.6555, 0.3478, 0.6825], ["O", 0.2835, 0.4306, 0.9419], ["O", 0.9781, 0.311, 0.1346], ["Mg", 0.1699, 0.1247, 0.6698], ["Mg", 0.3625, 0.8177, 0.0668], ["O", 0.0927, 0.0263, 0.167], ["Ba", 0.0248, 0.9963, 0.4626], ["Ba", 0.6799, 0.8546, 0.1122], ["O", 0.384, 0.2212, 0.5176], ["O", 0.7516, 0.2134, 0.9969], ["O", 0.6966, 0.2231, 0.4826], ["Mg", 0.7573, 0.6034, 0.101], ["Mg", 0.3009, 0.4794, 0.3222], ["O", 0.3004, 0.0267, 0.6361], ["Mg", 0.8746, 0.4982, 0.5472], ["Mg", 0.512, 0.7401, 0.3833], ["Mg", 0.4466, 0.0175, 0.2013], ["O", 0.9907, 0.8054, 0.3438], ["O", 0.4101, 0.0785, 0.3511], ["O", 0.8372, 0.6497, 0.5657], ["Mg", 0.7624, 0.6363, 0.4071], ["Mg", 0.5861, 0.6795, 0.9659], ["Ba", 0.6635, 0.6016, 0.6853], ["Mg", 0.5718, 0.2804, 0.1995], ["O", 0.295, 0.3242, 0.2604], ["O", 0.1845, 0.7134, 0.5127], ["O", 0.1575, 0.1835, 0.5152], ["Mg", 0.9398, 0.006, 0.1166], ["Mg", 0.3542, 0.5693, 0.9911], ["O", 0.5945, 0.591, 0.0989], ["O", 0.3052, 0.8001, 0.7589], ["Ba", 0.5464, 0.1916, 0.9169], ["O", 0.3184, 0.9624, 0.1164], ["Mg", 0.2986, 0.9588, 0.7896], ["O", 0.426, 0.6215, 0.6431], ["O", 0.6182, 0.3957, 0.8411], ["Mg", 0.5622, 0.9222, 0.8685], ["Mg", 0.2909, 0.0808, 0.4733], ["O", 0.4544, 0.587, 0.3549], ["O", 0.0514, 0.3286, 0.8738], ["Mg", 0.6189, 0.4497, 0.9999], ["O", 0.2948, 0.4527, 0.5029], ["Mg", 0.6945, 0.1077, 0.107], ["O", 0.2062, 0.207, 0.0151], ["O", 0.2118, 0.9656, 0.3915], ["Mg", 0.5346, 0.2785, 0.5144], ["O", 0.5403, 0.134, 0.1418], ["Mg", 0.2092, 0.6388, 0.1709], ["Mg", 0.1126, 0.7103, 0.3588], ["O", 0.903, 0.8531, 0.085], ["O", 0.5009, 0.3754, 0.0925], ["O", 0.4117, 0.8335, 0.5007], ["O", 0.0303, 0.0486, 0.6942], ["O", 0.8836, 0.9179, 0.8294], ["O", 0.8014, 0.4126, 0.6633], ["Mg", 0.2555, 0.307, 0.5587], ["Mg", 0.1801, 0.7848, 0.8888], ["Mg", 0.4429, 0.7204, 0.7866], ["Ba", 0.7936, 0.8816, 0.36], ["O", 0.2606, 0.7018, 0.0068], ["Ba", 0.944, 0.2584, 0.583], ["O", 0.0326, 0.7221, 0.8566], ["O", 0.1606, 0.5592, 0.3302], ["Mg", 0.788, 0.1649, 0.3361], ["O", 0.5512, 0.2202, 0.678], ["O", 0.5697, 0.8199, 0.7273], ["Mg", 0.3276, 0.3642, 0.0976], ["Mg", 0.4633, 0.9222, 0.6455], ["Mg", 0.0384, 0.2285, 0.0043], ["O", 0.27, 0.2485, 0.7294], ["O", 0.7825, 0.4551, 0.0468], ["Mg", 0.8186, 0.3143, 0.1119], ["O", 0.5871, 0.9878, 0.5523], ["O", 0.8034, 0.6783, 0.2438]]}, "run_times": ["r²SCAN and HSE06 on the channel in our DFT code, 2 runs (3 to 12 atoms): 22 to 28 s each on 16 vCPUs (AMD EPYC, Intel Xeon).", "melt, quench and vibrations of the glass with PET-MAD, 6 runs (120 atoms): 1,067 to 2,972 s each on 4 vCPUs (AMD EPYC, Intel Xeon).", "r²SCAN relaxation of the glass in our DFT code, 6 runs (120 atoms): 136 to 436 s each on 16 vCPUs (AMD EPYC, Intel Xeon).", "levels of the glass in our DFT code, once with HSE06 and twice with dielectric-dependent PBE0, 6 runs (120 atoms): 425 to 1,077 s each on 16 vCPUs (AMD EPYC, Intel Xeon).", "melt and quench of the film with PET-MAD, 16 runs (142 atoms): 2,231 to 6,253 s each on 4 vCPUs (AMD EPYC).", "relaxation of the sheet on the film with PET-MAD and D3, 16 runs (178 atoms): 315 to 728 s each on 4 vCPUs (AMD EPYC).", "r²SCAN+rVV10 relaxation of the stack in our DFT code, 16 runs (178 atoms): 97 to 326 s each on 16 vCPUs (AMD EPYC, Intel Xeon)."]}